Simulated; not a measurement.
{"formula": "K2PrNpO6", "space_group": "Fm-3m", "property": "band gap", "method": {"name": "HSE06, without phonons or spin–orbit coupling, but for the values that name the coupling", "program": "our DFT code", "known_error": "In our three tests on gaps that end in an empty f level, HSE06 without spin–orbit coupling lay 0 to 1.1 eV above the measured optical gap."}, "notes": ["HSE06's band edges were sought on its k-mesh, at points where the ground state's bands lie at or near their edges, and where its own levels pointed to a narrower gap. So a place that symmetry doesn't fix is usually taken from those bands, and is only rough.", "Real 4f levels can lie within the gap, and absorb light below it.", "Coordinates of k are in the reciprocal axes of the conventional cell.", "The remaining notes are on the crystal's structure and ground state.", "Pr is calculated as trivalent, with its 4f electrons held in the core, so their moment and levels are left out. Its PAW file is pslibrary's, regenerated with an added f projector that was set by agreement with VASP.", "The ground state's values with spin–orbit coupling are our DFT code's without it, plus the changes that VASP finds in r²SCAN, since our DFT code can't add it with our PAW files that hold 4f electrons in the core."], "caution": "The crystal's structure or ground state is in some doubt; see the notes after the results.", "structure": {"cell": {"a": 8.755}, "sites": [["K", "8c", 0.25, 0.25, 0.25], ["Pr", "4a", 0, 0, 0], ["Np", "4b", 0.5, 0.5, 0.5], ["O", "24e", 0.2701, 0, 0]], "relaxed_in": "r²SCAN", "starting_structure": "a calculated one from the Alexandria database"}, "values": {"band_gap_eV": 3.2, "gap_type": "direct", "valence_top_at": "near k = (0.33, 0.33, 0)", "conduction_bottom_at": "near k = (0.33, 0.33, 0)", "least_direct_gap_eV": 3.2, "band_gap_with_spin_orbit_eV": 2.79, "least_direct_gap_with_spin_orbit_eV": 2.8}, "ground_state": {"method": "r²SCAN", "program": "our DFT code", "energy_above_hull_meV_per_atom": 32, "band_gap_eV": 1.48, "band_gap_with_spin_orbit_eV": 1.07, "magnetic_order_without_4f_moments": "none"}, "notes_on_the_results": {"notes": ["The conduction bands are as low at Γ, to within 0.01 eV.", "The gap with spin–orbit coupling is HSE06's, less the 0.41 eV that the coupling takes from the gap in VASP's r²SCAN on this structure. That is only an estimate, and may be too wide, since VASP's band edges weren't searched for. The least direct gap with it is estimated in the same way. The coupling can't be added in our DFT code, since our PAW files with 4f electrons in the core are only scalar-relativistic.", "The remaining notes are on the crystal's structure and ground state.", "Pr's filled 4f level can really lie above the anions' bands, and narrow the gap greatly. Pr₂O₃'s measured optical gap is 3.9 eV (quoted by Boust et al., arXiv:2110.00400), while in our test HSE06 gave 5.3 with Pr's 4f shell frozen. Pr is really tetravalent in oxides such as PrO₂, but is held trivalent here. By this crystal's formula, its anions need more than three electrons from each Pr, so it may really hold Pr⁴⁺, with another gap, a smaller volume and a lower energy.", "The ground state's band edges weren't searched for again with spin–orbit coupling, so its gap with that may be too wide."]}, "run_times": {"this_property": ["Our DFT code, HSE06 single point with band energies (10 atoms, 5×5×5 k-mesh, bands at 4 k-points): 71 s on 16 vCPUs (Intel Xeon)."]}}